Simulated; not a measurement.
{"formula": "Na3Zn2NiF9", "space_group": "P-3m1", "property": "refractive index and optical absorption", "method": {"name": "r²SCAN+U by independent particles, moved to HSE06's gap, without excitons, local fields, phonons or spin–orbit coupling", "program": "dft", "known_error": "We have no test on magnets, and in our tests on 54 other crystals with direct gaps over 1.2 eV, it missed the refractive index measured below the gap by 3% on average."}, "notes": ["In a magnet one shift for all transitions is crude, and those within an ion's own shell, which colour many such crystals, are missing.", "The onsets share the error of HSE06's gap. In our tests on 44 magnetic insulators of 3d metals, HSE06 missed the measured gap, mostly an edge of absorption, by 0.7 eV on average, and was usually too wide.", "The remaining notes are on the crystal's structure and ground state.", "In our tests on five chlorides and bromides, the gap in r²SCAN with a U was up to 1.5 eV too narrow. We have tested no fluoride, whose gap may be several eV too narrow.", "r²SCAN+U can choose the wrong magnetic order, or give one to a crystal that really has none."], "structure": {"cell": {"a": 5.607, "c": 6.885}, "sites": [["Na", "1a", 0, 0, 0], ["Na", "2d", "1/3", "2/3", 0.3554], ["Zn", "2d", "1/3", "2/3", 0.8348], ["Ni", "1b", 0, 0, 0.5], ["F", "3e", 0.5, 0, 0], ["F", "6i", 0.1675, 0.8325, 0.6627]], "relaxed_in": "r²SCAN+U (U = 2.4 eV on Ni)", "starting_structure": "a calculated one from the Alexandria database"}, "values": {"refractive_index_at_long_wavelengths": 1.44, "electronic_permittivity": 2.07, "refractive_index_at_589_nm": 1.45, "birefringence_at_long_wavelengths": 0.001, "birefringence_at_589_nm": 0.001, "abbe_number": 70, "onset_of_direct_absorption_at_1_per_μm_eV": 6.22, "onset_above_band_gap_eV": 0.77, "onset_of_direct_absorption_at_10_per_μm_eV": 6.93, "direct_absorption_at_589_nm_per_μm": 0, "efficiency_of_an_ideal_solar_cell_0.5_μm_thick_by_direct_absorption_percent": 0.0}, "ground_state": {"method": "r²SCAN+U", "program": "dft", "energy_above_hull_meV_per_atom": 76, "magnetic_order": "antiferromagnetic"}, "notes_on_the_results": {"notes": ["Every transition is moved up by 1.12 eV, which makes the least direct gap 5.59 eV, as in HSE06. The band gap in HSE06 is 5.45 eV, and without phonons nothing is absorbed between the two.", "The transition across r²SCAN+U's least direct gap is forbidden or nearly so: its Kane energy 2|p|²/m is under 0.01 eV. The first transition at that point whose mean Kane energy is 1 eV or more lies 2.23 eV higher.", "Direct absorption that is under 1 per μm, but can still matter in a thick piece, begins at the least direct gap of 5.59 eV.", "Some polarisation reaches 1 per μm at 6.19 eV, and at 6.31 eV all of them do, a spread of 0.12 eV. By axis, it is first reached at 6.21 eV across c and 6.28 eV along c.", "Up to 13 eV, the mean ε₂, smoothed by 0.1 eV, has peaks of 1.1 at 8.3 eV and 1.1 at 10.9 eV."]}, "run_times": {"this_property": ["HSE06 single point with band energies (30 atoms, 24 k-points, bands at 5 k-points, spin-polarised): 3.5 min on 16 vCPUs (Intel Xeon).", "r²SCAN+U single point with independent-particle optics (30 atoms, 144 k-points, 226 bands, k·p interpolation between the k-points, spin-polarised): 59 s on 16 vCPUs (AMD EPYC).", "r²SCAN+U single point with independent-particle optics (30 atoms, 144 k-points, 1 k-point for the optics, 60 empty bands, spin-polarised): 3.2 min on 16 vCPUs (Intel Xeon).", "Together these used 2.0 vCPU-hours."]}}